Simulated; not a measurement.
{"formula": "Sr3Cu2Ga7", "space_group": "R-3m", "property": "electric field gradients and quadrupole couplings", "method": {"name": "r²SCAN", "program": "dft", "known_error": "In our tests on 74 crystals, 83 quadrupole couplings of various elements lay typically 10% from the measured ones, and within 25% four times in five, though small ones can be far off."}, "notes": ["The gradients are for atoms at rest. Vzz is the tensor's principal value of largest size. A coupling is the size of eQVzz/h, for the isotope's tabulated quadrupole moment Q (Stone, IAEA, INDC(NDS)-0833, 2021). A site's number counts its element's sites in the structure's order."], "caution": "Some of these results are doubtful; see the notes after them.", "structure": {"cell": {"a": 5.661, "c": 26.089}, "sites": [["Sr", "3a", 0, 0, 0], ["Sr", "6c", 0, 0, 0.1425], ["Cu", "6c", 0, 0, 0.3369], ["Ga", "3b", 0, 0, 0.5], ["Ga", "18h", 0.1625, 0.8375, 0.2575]], "relaxed_in": "r²SCAN", "starting_structure": "a calculated one from the Alexandria database"}, "values": {"sites": {"Sr1": {"Vzz_1e21_V_per_m2": 5.55, "asymmetry": 0.0, "isotope": "87Sr", "quadrupole_coupling_size_MHz": 40.9, "highest_NQR_line_MHz": 6.82}, "Sr2": {"Vzz_1e21_V_per_m2": -0.43, "asymmetry": 0.0, "isotope": "87Sr", "quadrupole_coupling_size_MHz": 3.14, "highest_NQR_line_MHz": 0.523}, "Cu": {"Vzz_1e21_V_per_m2": -0.58, "asymmetry": 0.0, "Vzz_axis": "along c", "isotope": "63Cu", "quadrupole_coupling_size_MHz": 3.09, "highest_NQR_line_MHz": 1.55}, "Ga1": {"Vzz_1e21_V_per_m2": 3.57, "asymmetry": 0.0, "isotope": "69Ga", "quadrupole_coupling_size_MHz": 14.7, "highest_NQR_line_MHz": 7.37}, "Ga2": {"Vzz_1e21_V_per_m2": -3.57, "asymmetry": 0.92, "isotope": "69Ga", "quadrupole_coupling_size_MHz": 14.8, "highest_NQR_line_MHz": 8.35}}}, "ground_state": {"method": "r²SCAN", "program": "dft", "energy_above_hull_meV_per_atom": 109, "magnetic_order": "none"}, "notes_on_the_results": {"notes": ["At Cu, a coarser mesh of k-points changes the gradient by 17%.", "By Löwdin's projections, Cu's d orbitals hold 9.71 electrons, and dxy + dx²−y² − (dxz + dyz)/2 − dz² is +0.06, with z along the axis of Vzz. These counts move charge from anions to cations, so they compare only between sites with like neighbours, and to about 0.03 electron. A positive imbalance makes Vzz more positive, but uneven p orbitals, which aren't counted, often outweigh it.", "At Sr1, Sr2, Ga1 and Ga2, a coarser mesh of k-points may change the gradient by up to a quarter, or by 0.04 × 10²¹ V/m² where it is small.", "Where the asymmetry is near 1, Vzz's sign and axis say little."]}, "run_times": {"this_property": ["r²SCAN single point with electric field gradients (12 atoms, 864 k-points): 13 s on 16 vCPUs (AMD EPYC).", "r²SCAN single point with electric field gradients (12 atoms, 392 k-points): 18 s on 4 vCPUs (AMD EPYC).", "r²SCAN single point (12 atoms, 392 k-points): 25 s on 4 vCPUs (AMD EPYC).", "Together these used 6.3 vCPU-minutes."]}}